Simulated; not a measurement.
{"formula": "HgTe", "space_group": "F-43m", "property": "phonon spectrum", "method": {"name": "harmonic phonons by finite displacements in r²SCAN+rVV10", "program": "The DFT code for the forces and phonopy 4.13 for the interpolation, with our own scripts for the force constants and sums", "known_error": "In our tests on crystals that r²SCAN makes metals without moments, the entropy at 298 K was typically 2% from the measured one and at worst 13% too low (13 crystals), the highest optical frequency at Γ, without any longitudinal shift, typically 4% and at worst 14% (14), and the zone's boundary wasn't tested."}, "notes": ["The force constants are from frozen waves at 6 distinct wavevectors, on a superlattice that is at least 13 Å across. The softest waves were calculated again with more k-points.", "The electrons are smeared by 0.15 eV, which weakens any anomaly that comes from the Fermi surface.", "The sums over the modes are given whether or not the crystal survives to each temperature, and leave out anharmonicity, thermal expansion and the electrons' part.", "The k-points can move a metal's low modes far: in our tests a denser mesh raised one by half in one metal, and made a large imaginary one real in another.", "An instability that the Fermi surface causes between the calculated wavevectors could be missed, as could a weak one to a uniform strain.", "The Debye temperature is that of a Debye spectrum with the same mean frequency, and can lie far from the usual one, which rests on the sound waves.", "The dispersion's lines are in the reciprocal axes of the conventional cell, and run from Γ up to the wave that doubles the primitive cell. A point with * is interpolated, which is least sure for the lowest branches, and can make a real mode imaginary.", "The values leave out spin–orbit coupling."], "caution": "Some of these results are doubtful; see the notes after them.", "structure": {"cell": {"a": 6.526}, "sites": [["Hg", "4a", 0, 0, 0], ["Te", "4c", 0.25, 0.25, 0.25]], "relaxed_in": "r²SCAN+rVV10", "starting_structure": "a measured one from the Crystallography Open Database"}, "values": {"has_imaginary_modes": false, "highest_frequency_cm-1": 144, "optical_frequencies_at_gamma_cm-1": [106, 106, 106], "frequencies_at_zone_boundary_cm-1": {"X": [10, 10, 90, 129, 133, 133], "L": [17, 17, 79, 121, 121, 138]}, "dispersion_cm-1": {"(ζ, 0, 0)": {"ζ = 0": [0, 0, 0, 106, 106, 106], "ζ = 1/4*": [16, 16, 35, 111, 111, 117], "ζ = 1/2": [21, 21, 61, 122, 122, 132], "ζ = 3/4*": [16, 16, 80, 131, 131, 134], "ζ = 1": [10, 10, 90, 129, 133, 133]}, "(ζ, ζ, 0)": {"ζ = 0": [0, 0, 0, 106, 106, 106], "ζ = 1/4*": [22, 23, 44, 115, 116, 123], "ζ = 1/2": [20, 28, 73, 122, 125, 140], "ζ = 3/4*": [19, 19, 85, 124, 130, 143], "ζ = 1": [10, 10, 90, 129, 133, 133]}, "(ζ, ζ, ζ)": {"ζ = 0": [0, 0, 0, 106, 106, 106], "ζ = 1/8*": [16, 16, 29, 110, 110, 114], "ζ = 1/4*": [22, 22, 53, 117, 117, 128], "ζ = 3/8*": [20, 20, 71, 120, 120, 136], "ζ = 1/2": [17, 17, 79, 121, 121, 138]}}, "density_of_states": {"bin_width_cm-1": 10, "percent_of_modes": [0, 13, 20, 0, 1, 1, 2, 6, 6, 0, 0, 5, 26, 12, 7]}, "mean_frequency_cm-1": 83, "mean_frequency_by_element_cm-1": {"Hg": 58, "Te": 109}, "debye_temperature_of_the_mean_frequency_K": 160, "widest_gap_cm-1": 16, "branch_groups": [{"branches": 3, "range_cm-1": [0, 90], "kinetic_energy_percent": {"Hg": 80, "Te": 20}}, {"branches": 3, "range_cm-1": [106, 144], "kinetic_energy_percent": {"Te": 80, "Hg": 20}}], "zero_point_energy_meV_per_atom": 15.5, "vibrational_free_energy_meV_per_atom": {"50 K": 12, "100 K": 0, "200 K": -39, "298 K": -90, "600 K": -292, "1000 K": -618}, "vibrational_entropy_J_per_K_mol_atoms": {"50 K": 16.1, "100 K": 29.1, "200 K": 45.0, "298 K": 54.7, "600 K": 72.0, "1000 K": 84.7}, "isochoric_heat_capacity_J_per_K_mol_atoms": {"50 K": 15.4, "100 K": 21.5, "200 K": 24.0, "298 K": 24.5, "600 K": 24.8, "1000 K": 24.9}, "isochoric_specific_heat_at_298_K_J_per_g_K": 0.149, "mean_on_site_force_constant_N_per_m": {"Hg": 61, "Te": 102}, "rms_displacement_along_one_axis_at_298_K_Å": {"Hg": 0.215, "Te": 0.159}, "rms_displacement_along_one_axis_at_0_K_Å": {"Hg": 0.051, "Te": 0.044}}, "measured": ["The measured heat capacity is 26.58 J/(K·mol of atoms), at 300 K (quoted by Adachi, Properties of Semiconductor Alloys, 2009).", "The measured highest Raman-active phonon that isn't an LO mode is 116 cm⁻¹, the TO mode, at 1.6 K, by Raman spectroscopy (quoted by Cardona et al., arXiv:0908.2634, 2009).", "A measured heat capacity is at constant pressure, and so tends to lie above one at constant volume. It also includes any share of the spins and of the conduction electrons.", "A measured frequency includes anharmonicity, which a harmonic one leaves out, and a mode that the measurement doesn't see can lie higher.", "Measured: Debye temperature 141.5 K.", "Measured: Debye temperature 142 K (zinc blende, from elastic constants).", "Measured: Debye temperature 144 K (sphalerite, 0 K).", "Measured: heat capacity 54.81 J/(mol K) (zinc blende, 300 K).", "Measured: heat capacity 53.8 J/(mol K) (300 K).", "Measured on HgTe (zinc blende, F-43m): highest zone-centre phonon 116 cm⁻¹ (film, 1.5 K, resonant Raman scattering).", "Measured: standard entropy 56.5 J/(K·mol of atoms) (298 K).", "Measured: standard entropy 27 cal/(mol K) (298 K).", "Measured: standard entropy 106.69 J/(mol K)."], "ground_state": {"method": "r²SCAN+rVV10", "program": "dft", "energy_above_hull_meV_per_atom": 0, "magnetic_order": "none"}, "notes_on_the_results": {"notes": ["The zone's boundary is listed only where a wave doubles the cell. The softest mode there has 78% of its kinetic energy on Hg and 22% on Te, and moves the atoms mostly across the wavevector. Hg moves furthest.", "It's calculated as a metal, without LO–TO splitting, so if the real crystal has a gap, the top of each band of modes may be too low.", "The remaining notes are on the crystal's structure and ground state.", "The ground state's bands, in r²SCAN+rVV10, touch or overlap only slightly, and that functional can close a real gap."]}, "run_times": {"this_property": ["r²SCAN+rVV10 single point, 2 runs (2 atoms): 8 s (3,456 k-points) and 21 s (20×20×20 k-mesh) on 4 vCPUs.", "r²SCAN+rVV10 single point, 12 runs: from 21 s (2 atoms, 3,456 k-points) to 2.6 min (8 atoms, 864 k-points) on 16 vCPUs, summing to 16 min.", "phonopy, phonon spectrum and thermal properties from given force constants (2 atoms): 1 s on 4 vCPUs (Intel Xeon).", "phonopy, phonon density of states from given force constants (2 atoms): 1 s on 4 vCPUs (Intel Xeon).", "phonopy, phonon dispersion from given force constants (2 atoms): 1 s on 4 vCPUs (Intel Xeon).", "Together these used 4.2 vCPU-hours."]}}